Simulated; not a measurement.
{"formula": "Ge3Te2Se", "space_group": "P3m1", "property": "band gap", "method": {"name": "HSE06, without phonons or spin–orbit coupling, but for the values that name the coupling", "program": "dft"}, "notes": ["HSE06's band edges were sought on its k-mesh, at points where the ground state's bands lie at or near their edges, and where its own levels pointed to a narrower gap. So a place that symmetry doesn't fix is usually taken from those bands, and is only rough.", "The change that spin–orbit coupling makes to the gap is from HSE06 made self-consistent with it.", "In our tests on 16 gaps under 4 eV, HSE06 with the coupling was 0.2 eV narrower than measured on average, and it can be 1 eV narrower in an ionic crystal.", "Coordinates of k are in the reciprocal axes of the conventional cell."], "caution": "The crystal's structure or ground state is in some doubt; see the notes after the results.", "structure": {"cell": {"a": 4.093, "c": 10.597}, "sites": [["Ge", "1a", 0, 0, 0], ["Ge", "1b", "1/3", "2/3", 0.309], ["Ge", "1c", "2/3", "1/3", 0.6559], ["Te", "1a", 0, 0, 0.4506], ["Te", "1b", "1/3", "2/3", 0.797], ["Se", "1c", "2/3", "1/3", 0.1179]], "relaxed_in": "r²SCAN+rVV10", "starting_structure": "a calculated one from the Open Quantum Materials Database"}, "values": {"band_gap_eV": 0.74, "gap_type": "indirect", "valence_top_at": "near k = (0, 0.07, 0.13)", "conduction_bottom_at": "L", "least_direct_gap_eV": 0.92, "least_direct_gap_at": "L", "band_gap_with_spin_orbit_eV": 0.58, "least_direct_gap_with_spin_orbit_eV": 0.88}, "ground_state": {"method": "r²SCAN+rVV10", "program": "dft", "energy_above_hull_meV_per_atom": 44, "band_gap_eV": 0.57, "band_gap_with_spin_orbit_eV": 0.42, "magnetic_order": "none"}, "notes_on_the_results": {"notes": ["The remaining notes are on the crystal's structure and ground state.", "Learned potentials relaxed some other structures of this formula and put them higher, and DFT didn't calculate them, so one may still be lower."], "on_the_method": {"known_error": "In our tests on 27 semiconductors to which it gave under 1 eV, HSE06 missed the measured gap by 0.2 eV on average."}}, "run_times": {"this_property": ["HSE06 single point with band energies, 2 runs (6 atoms): 27 s (36 k-points, bands at 3 k-points) and 1.7 min (144 k-points, bands at 7 k-points) on 16 vCPUs (AMD EPYC).", "HSE06+SOC single point with band energies (6 atoms, 36 k-points, bands at 3 k-points): 94 s on 16 vCPUs (AMD EPYC).", "Together these used 59 vCPU-minutes."]}}